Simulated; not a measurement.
{"material": "amorphous SiO₂/largely crystalline HfO₂ with an oxide layer of 75% W and 25% Na", "family": "dipole layers between amorphous silica and largely crystalline hafnia", "design": {"dopant": "W", "codopant": "Na", "share": 25}, "added_cations_1e14_per_cm2": {"Na": 1.81, "W": 5.44}, "method": "Learned potentials made this structure. NEP89 quenched the two films, and PET-MAD relaxed them, and then, with every mass set to 25 u, melted the middle of the stack at 5000 K, held it at 3200 K for 4.5 ps, cooled it to 1400 K in 9 ps and then to 100 K, and relaxed it. r²SCAN at 500 eV (PAW, Γ point, dipole correction) then relaxed it for up to 12 steps, towards 0.12 eV/Å. Atoms tagged 0 stayed where the potentials put them, and those tagged 2 moved as one body. The undoped stacks' and crystalline oxides' values were calculated beforehand in the DFT code, with the same PAW files. A threshold shift is the vacuum step of a blank, which is the same stack with a layer of HfO₂, less this stack's.", "check_against_measurements": "This method missed its check: for six elements, differences between mean shifts were 0.32 V off, where 0.25 was allowed and predicting no change gives 0.44. That supports a large change's direction, and not its size. The other quantities are unchecked. No measured shift was compared for Na. No measured shift was compared for W.", "limits": "There is no silicon channel, gate metal or fixed charge, and the layer was put at the interface by hand. The potentials have no explicit long-range electrostatics. PET-MAD's energies favour large dipoles more than r²SCAN's do, so it probably exaggerates differences between layers. The slab's free faces can set its gap. The melt's height is fixed by an assumed volume for each oxide, which the added thickness mostly repeats.", "note": "This is one small glass. Its step scatters from glass to glass by 0.6 to 1.2 V, depending on the layer, so only the mean of many is a prediction. A state's shares are as the DFT code divides it among the atoms, and another division would give other shares.", "zero_of_the_shifts": "The blank only adds HfO₂ to HfO₂, which should shift nothing, yet its vacuum step lies 0.26 ± 0.05 V from that of the stack with no layer, for an unknown cause. So the zero of these shifts is unsure by about that much, and those from the blank were mostly more negative than the measured ones.", "threshold_shift_of_all_cells_V": {"mean": -0.614, "standard_error": 0.08, "cells": 126, "mean_from_the_stack_with_no_layer": -0.355}, "r2SCAN": {"vacuum_step_hafnia_less_silica_eV": 0.462, "slab_gap_eV": 3.245, "highest_filled_state_shares": {"O": 0.95, "Si": 0.0, "Hf": 0.05, "W": 0.0, "Na": 0.0}, "lowest_empty_state_shares": {"O": 0.38, "Si": 0.0, "Hf": 0.06, "W": 0.55, "Na": 0.0}, "threshold_shift_V": -2.07, "largest_force_left_eV_per_angstrom": 0.106, "dopants": {"Na": {"effective_coordination_number": 3.85, "oxygen_bond_angstrom": 2.367, "share_of_its_oxygens_on_Si": 0.44, "share_of_its_oxygens_on_Hf": 0.33}, "W": {"effective_coordination_number": 4.15, "oxygen_bond_angstrom": 1.809, "share_of_its_oxygens_on_Si": 0.15, "share_of_its_oxygens_on_Hf": 0.58}}, "Si_O_Si_bridges": 44, "oxygens_on_one_Si": 7, "O_O_bonds": 0}, "structure_from_the_learned_potentials": {"cell_angstrom": [10.5, 10.5, 30.0], "elements": "O O O Si O Si O Si O O O Si Si O Si O Si O O Si O O O Si Si O O O Si Si O Si O Si O Si O Si O Si O O Si O Si O O O O Si O O O O O O O O O O Si O Si O Si O O O O O Si O Hf Hf O Hf O O O O O O Hf O Hf Hf O Hf O Hf O O O O O Hf Hf Hf O O Hf O Hf O O O O Hf Hf O O O Hf O O O Hf O O Hf O O O Hf O O O O O O Hf O Hf O O O Hf O O Hf O O Hf O O O W O W O O O O W O O O Na W W O O Na W O O O O O O O", "tags": "111010011010001111101001000000111001010101100100101101010011110010001110222112122122121111221112111212121121212122121122212221212111212212121221111111111111111111111111111", "positions_angstrom": [[2.922, 5.827, 10.017], [3.984, 2.259, 11.902], [4.464, 0.434, 9.834], [3.048, 6.274, 8.472], [4.672, 6.745, 12.047], [3.704, 4.766, 6.007], [3.866, 1.414, 7.517], [4.298, 0.74, 11.464], [1.771, 9.546, 10.091], [5.513, 8.206, 5.392], [7.132, 5.997, 11.875], [8.765, 9.824, 6.325], [5.03, 0.634, 8.334], [2.208, 0.648, 5.568], [1.52, 9.879, 11.682], [5.734, 0.363, 12.107], [5.622, 7.954, 8.668], [8.136, 9.8, 11.646], [8.451, 1.303, 9.876], [8.962, 6.721, 6.516], [2.21, 7.796, 14.85], [8.94, 5.704, 7.796], [10.147, 10.12, 5.48], [4.019, 5.518, 11.18], [7.987, 1.631, 8.311], [7.657, 6.452, 5.546], [0.04, 3.918, 8.953], [5.44, 9.821, 7.443], [5.764, 9.775, 5.836], [8.961, 4.293, 8.592], [2.988, 10.469, 12.074], [7.218, 0.18, 12.704], [0.624, 1.387, 9.242], [3.611, 1.467, 5.917], [2.461, 5.691, 5.404], [5.981, 6.415, 12.973], [8.666, 0.412, 7.515], [8.699, 2.932, 12.499], [1.766, 6.825, 7.651], [0.725, 10.25, 9.079], [6.324, 6.992, 7.59], [7.911, 4.624, 9.758], [2.67, 3.183, 12.235], [6.371, 1.542, 8.384], [6.106, 6.777, 5.984], [8.239, 1.424, 12.887], [8.414, 3.063, 7.662], [5.112, 5.533, 5.581], [1.169, 8.708, 12.703], [1.471, 6.856, 6.042], [6.439, 8.512, 9.821], [9.778, 9.606, 9.563], [4.819, 0.511, 5.24], [3.284, 4.674, 12.309], [8.879, 8.308, 6.921], [5.316, 4.736, 10.504], [3.632, 4.993, 7.627], [3.628, 3.132, 5.594], [0.122, 0.322, 11.64], [9.811, 2.925, 11.286], [9.224, 0.104, 10.741], [6.544, 7.642, 13.796], [1.202, 9.896, 5.987], [1.726, 8.403, 5.507], [6.87, 4.653, 10.981], [1.096, 9.805, 7.591], [4.09, 7.516, 8.67], [7.354, 10.024, 5.508], [7.251, 3.432, 11.923], [1.838, 3.076, 10.827], [0.44, 2.799, 10.119], [10.402, 6.494, 5.774], [4.1, 9.416, 24.326], [9.357, 9.411, 24.338], [5.247, 0.663, 24.76], [2.881, 9.298, 20.648], [1.67, 4.061, 21.036], [0.321, 2.411, 22.941], [1.681, 9.801, 19.102], [5.573, 5.915, 22.941], [5.243, 4.166, 24.755], [4.237, 5.735, 18.819], [4.096, 5.912, 24.325], [8.103, 2.411, 22.755], [5.728, 0.835, 19.297], [1.438, 0.663, 23.223], [9.183, 4.516, 19.808], [2.829, 5.884, 20.427], [0.385, 3.682, 16.936], [8.102, 6.098, 20.495], [0.324, 9.412, 22.943], [8.098, 5.914, 22.754], [1.68, 0.742, 21.152], [10.084, 2.278, 20.123], [6.985, 2.486, 19.09], [1.433, 7.662, 23.219], [5.583, 4.242, 19.306], [3.078, 2.485, 20.611], [6.824, 7.627, 21.228], [2.807, 0.668, 24.698], [0.398, 3.61, 14.888], [0.0, 7.657, 24.753], [9.923, 0.287, 16.081], [5.243, 7.663, 24.756], [6.898, 4.225, 21.059], [7.105, 0.744, 20.984], [8.061, 0.663, 24.716], [5.26, 7.496, 18.428], [4.098, 2.412, 24.328], [4.453, 2.521, 19.037], [2.846, 5.909, 22.736], [9.697, 10.262, 20.417], [1.434, 4.161, 23.22], [2.852, 9.424, 22.738], [10.204, 0.788, 17.941], [5.578, 9.416, 22.946], [8.205, 2.659, 20.626], [5.737, 1.814, 14.942], [2.804, 4.164, 24.694], [9.355, 2.408, 24.337], [0.318, 5.91, 22.938], [9.06, 7.704, 19.989], [8.058, 7.663, 24.711], [6.688, 4.163, 23.237], [0.0, 4.16, 24.755], [9.269, 3.79, 13.716], [2.851, 2.41, 22.737], [1.78, 2.223, 19.022], [2.804, 7.665, 24.688], [7.881, 0.771, 16.354], [7.894, 9.193, 20.585], [5.685, 5.182, 14.032], [9.352, 5.909, 24.337], [6.723, 6.104, 19.013], [8.057, 4.162, 24.711], [8.107, 9.42, 22.755], [0.482, 3.943, 18.915], [0.004, 0.66, 24.758], [1.795, 7.631, 21.137], [6.693, 0.664, 23.24], [6.424, 9.332, 19.151], [5.577, 2.413, 22.947], [6.688, 7.664, 23.238], [1.517, 5.584, 19.006], [9.322, 8.92, 15.696], [1.828, 2.993, 13.576], [6.215, 0.39, 15.769], [6.629, 8.758, 16.363], [2.939, 9.075, 15.848], [10.388, 1.663, 14.912], [4.174, 0.481, 20.521], [4.344, 9.888, 15.093], [4.131, 7.886, 20.048], [0.489, 0.629, 19.565], [7.932, 6.431, 15.925], [5.92, 4.077, 17.089], [7.109, 10.015, 14.174], [8.321, 7.673, 10.808], [0.502, 7.062, 13.522], [7.803, 7.966, 15.209], [4.984, 6.59, 16.442], [0.661, 5.694, 14.697], [3.192, 2.259, 17.087], [5.066, 4.95, 15.805], [4.185, 4.242, 20.82], [0.557, 6.187, 12.057], [3.485, 4.24, 15.797], [3.616, 8.521, 17.409], [5.254, 0.555, 17.328], [1.596, 10.225, 16.147], [9.263, 7.484, 13.641]]}, "structure_after_r2SCAN": {"cell_angstrom": [10.5, 10.5, 30.0], "elements": "O O O Si O Si O Si O O O Si Si O Si O Si O O Si O O O Si Si O O O Si Si O Si O Si O Si O Si O Si O O Si O Si O O O O Si O O O O O O O O O O Si O Si O Si O O O O O Si O Hf Hf O Hf O O O O O O Hf O Hf Hf O Hf O Hf O O O O O Hf Hf Hf O O Hf O Hf O O O O Hf Hf O O O Hf O O O Hf O O Hf O O O Hf O O O O O O Hf O Hf O O O Hf O O Hf O O Hf O O O W O W O O O O W O O O Na W W O O Na W O O O O O O O", "tags": "111010011010001111101001000000111001010101100100101101010011110010001110222112122122121111221112111212121121212122121122212221212111212212121221111111111111111111111111111", "positions_angstrom": [[2.877, 5.819, 9.999], [4.01, 2.246, 11.869], [4.46, 0.408, 9.823], [3.048, 6.274, 8.472], [4.642, 6.735, 11.97], [3.704, 4.766, 6.007], [3.866, 1.414, 7.517], [4.304, 0.719, 11.453], [1.774, 9.578, 10.076], [5.513, 8.206, 5.392], [7.106, 5.971, 11.754], [8.765, 9.824, 6.325], [5.03, 0.634, 8.334], [2.208, 0.648, 5.568], [1.505, 9.919, 11.66], [5.731, 0.308, 12.078], [5.632, 7.907, 8.709], [8.14, 9.756, 11.586], [8.447, 1.303, 9.864], [8.962, 6.721, 6.516], [2.354, 7.634, 14.547], [8.94, 5.704, 7.796], [10.147, 10.12, 5.48], [3.979, 5.49, 11.145], [7.987, 1.631, 8.311], [7.657, 6.452, 5.546], [0.04, 3.918, 8.953], [5.44, 9.821, 7.443], [5.764, 9.775, 5.836], [8.961, 4.293, 8.592], [2.98, 10.473, 12.067], [7.226, 0.129, 12.64], [0.602, 1.4, 9.189], [3.611, 1.467, 5.917], [2.461, 5.691, 5.404], [5.972, 6.385, 12.859], [8.666, 0.412, 7.515], [8.642, 2.922, 12.435], [1.766, 6.825, 7.651], [0.717, 10.265, 9.069], [6.324, 6.992, 7.59], [7.858, 4.596, 9.7], [2.674, 3.141, 12.201], [6.371, 1.542, 8.384], [6.106, 6.777, 5.984], [8.227, 1.391, 12.771], [8.414, 3.063, 7.662], [5.112, 5.533, 5.581], [1.097, 8.764, 12.668], [1.471, 6.856, 6.042], [6.466, 8.46, 9.849], [9.784, 9.609, 9.545], [4.819, 0.511, 5.24], [3.248, 4.648, 12.273], [8.879, 8.308, 6.921], [5.257, 4.704, 10.438], [3.632, 4.993, 7.627], [3.628, 3.132, 5.594], [0.119, 0.371, 11.589], [9.789, 2.948, 11.25], [9.216, 0.104, 10.717], [6.553, 7.592, 13.687], [1.202, 9.896, 5.987], [1.726, 8.403, 5.507], [6.813, 4.613, 10.91], [1.096, 9.805, 7.591], [4.09, 7.516, 8.67], [7.354, 10.024, 5.508], [7.189, 3.381, 11.832], [1.845, 3.015, 10.794], [0.43, 2.789, 10.103], [10.402, 6.494, 5.774], [4.226, 9.512, 24.046], [9.483, 9.507, 24.058], [5.373, 0.759, 24.48], [3.023, 9.391, 20.367], [1.775, 4.154, 20.747], [0.447, 2.507, 22.662], [1.88, 9.94, 18.778], [5.699, 6.011, 22.661], [5.369, 4.261, 24.475], [4.369, 5.835, 18.577], [4.222, 6.008, 24.046], [8.229, 2.507, 22.475], [5.859, 0.912, 19.084], [1.564, 0.759, 22.944], [9.307, 4.594, 19.6], [2.942, 5.988, 20.139], [0.368, 3.731, 16.748], [8.206, 6.193, 20.233], [0.45, 9.508, 22.663], [8.224, 6.01, 22.475], [1.782, 0.832, 20.867], [10.19, 2.33, 19.829], [7.115, 2.557, 18.828], [1.559, 7.757, 22.94], [5.691, 4.328, 19.06], [3.201, 2.573, 20.342], [6.946, 7.716, 20.944], [2.933, 0.763, 24.419], [0.34, 3.571, 14.765], [0.126, 7.753, 24.473], [9.999, 0.192, 15.857], [5.369, 7.759, 24.477], [7.003, 4.318, 20.78], [7.245, 0.831, 20.727], [8.187, 0.759, 24.437], [5.416, 7.577, 18.126], [4.224, 2.508, 24.048], [4.586, 2.594, 18.79], [2.972, 6.005, 22.457], [9.851, 10.293, 20.04], [1.56, 4.257, 22.941], [2.978, 9.52, 22.458], [10.403, 0.876, 17.609], [5.704, 9.512, 22.667], [8.326, 2.758, 20.354], [5.879, 1.745, 14.799], [2.929, 4.26, 24.414], [9.481, 2.504, 24.058], [0.444, 6.006, 22.658], [9.179, 7.77, 19.705], [8.184, 7.759, 24.432], [6.814, 4.259, 22.957], [0.126, 4.256, 24.476], [9.164, 3.8, 13.651], [2.976, 2.506, 22.457], [1.911, 2.33, 18.746], [2.93, 7.761, 24.409], [7.918, 0.613, 16.291], [8.034, 9.274, 20.312], [5.704, 5.091, 13.828], [9.478, 6.005, 24.057], [6.85, 6.177, 18.715], [8.183, 4.258, 24.431], [8.233, 9.516, 22.476], [0.595, 4.045, 18.715], [0.13, 0.756, 24.478], [1.936, 7.734, 20.844], [6.818, 0.76, 22.961], [6.572, 9.43, 18.897], [5.703, 2.509, 22.668], [6.814, 7.76, 22.958], [1.638, 5.686, 18.721], [9.368, 8.791, 15.552], [1.825, 2.918, 13.522], [6.265, 0.308, 15.651], [6.655, 8.604, 16.279], [3.002, 8.964, 15.553], [10.311, 1.624, 14.716], [4.307, 0.59, 20.306], [4.431, 9.818, 14.878], [4.292, 8.036, 19.737], [0.645, 0.723, 19.261], [8.027, 6.309, 15.734], [6.0, 4.07, 16.858], [7.183, 9.923, 14.085], [8.408, 7.621, 10.89], [0.515, 7.029, 13.356], [7.848, 7.865, 15.086], [5.017, 6.562, 16.17], [0.666, 5.637, 14.482], [3.327, 2.183, 16.857], [5.084, 4.903, 15.604], [4.289, 4.327, 20.557], [0.612, 6.241, 11.844], [3.504, 4.189, 15.638], [3.617, 8.437, 17.126], [5.236, 0.504, 17.15], [1.606, 10.077, 15.765], [9.256, 7.406, 13.441]]}, "run_times": ["melt and quench of 2 cells with the learned potential PET-MAD, 64 runs (171 atoms): 2,325 to 6,696 s each on 4 vCPUs (AMD EPYC, Intel Xeon).", "r²SCAN relaxation, 127 runs (171 atoms): 141 to 1,203 s each on 16 vCPUs (AMD EPYC, Intel Xeon).", "HSE06 single point, 4 runs (171 atoms): 728 to 1,085 s each on 16 vCPUs (AMD EPYC, Intel Xeon)."]}